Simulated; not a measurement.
{"formula": "TaRhGe", "space_group": "P-6m2", "property": "electric field gradients and quadrupole couplings", "method": {"name": "r²SCAN", "program": "dft", "known_error": "In our tests on 74 crystals, 83 quadrupole couplings of various elements lay typically 10% from the measured ones, and within 25% four times in five, though small ones can be far off."}, "notes": ["The gradients are for atoms at rest. Vzz is the tensor's principal value of largest size. A coupling is the size of eQVzz/h, for the isotope's tabulated quadrupole moment Q (Stone, IAEA, INDC(NDS)-0833, 2021).", "Spin–orbit coupling is left out, which can move the gradients at and beside Ta. In our tests it moved some heavy elements' by next to nothing, and Bi's in Bi₂Se₃ by over half."], "caution": "Some of these results are doubtful; see the notes after them.", "values": {"sites": {"Ta": {"Vzz_1e21_V_per_m2": -22.5, "asymmetry": 0.0, "isotope": "181Ta", "quadrupole_coupling_size_MHz": 1723, "highest_NQR_line_MHz": 369}, "Rh": {"Vzz_1e21_V_per_m2": 2.6, "asymmetry": 0.0}, "Ge": {"Vzz_1e21_V_per_m2": 9.32, "asymmetry": 0.0, "Vzz_axis": "along c", "isotope": "73Ge", "quadrupole_coupling_size_MHz": 44.2, "highest_NQR_line_MHz": 7.36}}}, "structure": {"cell": {"a": 4.286, "c": 2.861}, "sites": [["Ta", "1a", 0, 0, 0], ["Rh", "1d", "1/3", "2/3", 0.5], ["Ge", "1f", "2/3", "1/3", 0.5]], "relaxed_in": "r²SCAN", "starting_structure": "a calculated one from the Alexandria database"}, "ground_state": {"method": "r²SCAN", "program": "dft", "energy_above_hull_meV_per_atom": 86, "magnetic_order": "none"}, "notes_on_the_results": {"notes": ["By Löwdin's projections, Ge's p orbital along the axis of Vzz holds 0.90 electrons, and the two across it 1.06 each on average. These counts move charge from anions to cations, so they compare only between sites with like neighbours, and to about 0.03 electron. In our tests an imbalance of under 0.2 electron followed the gradient poorly.", "At Ta and Rh, a coarser mesh of k-points may change the gradient by up to a quarter, or by 0.04 × 10²¹ V/m² where it is small.", "The remaining notes are on the crystal's structure and ground state.", "The crystal lies 86 meV per atom above another structure of this formula, one built by analogy with a form of TaRhSn, in space group F-43m.", "Another structure of this formula, one from the Materials Project in space group Pnma, lies 59 meV per atom below the crystal."]}, "run_times": {"this_property": ["r²SCAN single point with electric field gradients (3 atoms, 26,364 k-points): 23 s on 16 vCPUs (Intel Xeon).", "r²SCAN single point with electric field gradients (3 atoms, 10,108 k-points): 35 s on 4 vCPUs (Intel Xeon).", "r²SCAN single point (3 atoms, 5,888 k-points): 23 s on 4 vCPUs (Intel Xeon).", "Together these used 10 vCPU-minutes."]}}